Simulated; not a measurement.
{"formula": "La2MgIr4Sb3", "space_group": "P-4m2", "property": "plasma frequency and Fermi velocity", "method": {"name": "r²SCAN", "program": "The DFT code and BoltzTraP2 26.3.1", "known_error": "In our tests on 28 metals, its plasma frequencies missed the measured ones by 13% in the median and were mostly too high, most of all in the magnets Fe and FeSn, at 1.7 and 2.6 times the measured."}, "notes": ["BoltzTraP2 interpolated the bands from 594 irreducible k-points. The sums over the Fermi surface are at 300 K, without spin–orbit coupling. The plasma frequency is Drude's, unscreened. All electrons are taken to have one mean free path λ, which isn't calculated. Correlations that make electrons heavier are left out."], "structure": {"cell": {"a": 4.346, "c": 11.242}, "sites": [["La", "2g", 0, 0.5, 0.246], ["Mg", "1a", 0, 0, 0], ["Ir", "1c", 0.5, 0.5, 0.5], ["Ir", "1d", 0, 0, 0.5], ["Ir", "2g", 0, 0.5, 0.8616], ["Sb", "1b", 0.5, 0.5, 0], ["Sb", "2g", 0, 0.5, 0.6334]], "relaxed_in": "r²SCAN", "starting_structure": "a calculated one from the Alexandria database"}, "values": {"plasma_frequency_eV": 2.99, "rms_fermi_velocity_1e5_m_per_s": 4.18, "resistivity_times_mean_free_path_1e-16_ohm_m2": 24.8, "lowest_plasma_frequency_eV": 2.6, "highest_plasma_frequency_eV": 3.17, "resistivity_times_mean_free_path_along_best_axis_1e-16_ohm_m2": 22.2, "resistivity_times_mean_free_path_along_worst_axis_1e-16_ohm_m2": 32.3}, "ground_state": {"method": "r²SCAN", "program": "dft", "energy_above_hull_meV_per_atom": 39, "magnetic_order": "none"}, "notes_on_the_results": {"notes": ["The plasma frequency is 3.17 eV in the ab plane and 2.60 along c, with a root mean square of 2.99. On their own k-mesh, these sums have 0.42 states per eV and atom at the Fermi level.", "The resistivity times λ is 22.2 × 10⁻¹⁶ Ω m² in the ab plane and 32.3 along c, with a harmonic mean of 24.8."]}, "run_times": {"this_property": ["r²SCAN single point with band energies (10 atoms, 200 k-points, bands at 50 k-points): 37 s on 4 vCPUs (AMD EPYC).", "r²SCAN single point with band energies, 6 runs (10 atoms, 200 k-points): from 16 s (bands at 105 k-points) to 47 s (bands at 594 k-points) on 16 vCPUs (AMD EPYC), summing to 3.2 min.", "BoltzTraP2, band interpolation and Boltzmann transport, 4 runs (10 atoms, 8 bands): from 3 s (252 irreducible k-points) to 5 s (594 irreducible k-points) on 4 vCPUs (Intel Xeon), summing to 16 s.", "Together these used 55 vCPU-minutes."]}}